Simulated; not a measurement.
{"formula": "MnSc3N4", "space_group": "Cmmm", "property": "orbital make-up of the electronic states", "method": {"name": "r²SCAN, with Löwdin's projections of the states", "program": "our DFT code", "known_error": "In our tests on 61 crystals, our DFT code and VASP agreed within 0.05 eV on a centre and 1 point on a share nine times in ten, but another choice of orbitals often changes a share by 10 to 60% of itself, and typically moves a centre by 0.1 eV, or by 0.3 for an early metal's d and 0.7 for a metal's p."}, "notes": ["Our DFT code projects the states on free atoms' orbitals, made orthogonal by Löwdin's method, and our own script averages over energy, so counts and shares are approximate.", "A shell's centre is the mean energy of the middle 80% of its filled states, over all its element's atoms, and its marks are the means around their 10% and 90% points. Its count includes its share of the bonds, so a formally empty shell has one too.", "What a shell has below the lowest energy that is counted, as in the 2s bands of N, O and F, is left out, so its count can be short.", "Energies are from the Fermi level, and states are counted down to −12 eV. A shell may have gaps between its marks, so its centre is a mean and needn't be a level. Weight in a distant band can pull a mark far out, and the centre too.", "Densities of states are of both spins, and are converged to about 5%, except beside narrow peaks and in dips. Those at the Fermi level are averaged over about 0.1 eV, so beside a steep edge they take in its tail.", "The rest of the states lies in shells that aren't named, such as most elements' outer s, or in no orbital, as between the atoms. Most metals' empty p shells aren't projected on, so their neighbours' counts and shares take in part of that weight.", "The d shell of Sc is wide enough to take in part of the neighbours' states, so its weight in the filled states and at the Fermi level can be too high.", "The remaining notes are on the crystal's structure and ground state.", "r²SCAN can give a metal moments that are too large, or that the real one lacks, and can choose the wrong order."], "caution": "The crystal's structure or ground state is in some doubt; see the notes after the results.", "structure": {"cell": {"a": 6.325, "b": 8.639, "c": 3.192}, "sites": [["Mn", "2a", 0, 0, 0], ["Sc", "2b", 0.5, 0, 0], ["Sc", "4f", 0.25, 0.25, 0.5], ["N", "4h", 0.2549, 0, 0.5], ["N", "4i", 0, 0.2394, 0]], "relaxed_in": "r²SCAN", "starting_structure": "a calculated one from the Alexandria database"}, "values": {"filled_shells": {"Mn 3d": {"electrons_per_atom": 5.1, "centre_eV": -3.58, "lower_mark_eV": -5.2, "upper_mark_eV": -1.3}, "Sc 3d": {"electrons_per_atom": 1.4, "centre_eV": -3.59, "lower_mark_eV": -5.3, "upper_mark_eV": -2.0}, "N 2p": {"electrons_per_atom": 4.3, "centre_eV": -3.55, "lower_mark_eV": -5.3, "upper_mark_eV": -1.8}}, "states_at_the_fermi_level_per_eV_per_atom": 0.082, "mean_states_per_eV_per_atom_in_ranges_from_the_fermi_level": {"−1.5 to 0 eV": 0.13, "−0.3 to 0 eV": 0.18, "0 to 0.3 eV": 0.05, "0 to 1.5 eV": 0.23}, "shares_at_the_fermi_level_percent": {"N 2p": 43, "Mn 3d": 35, "Sc 3d": 18, "the rest": 4}, "states_at_the_fermi_level_per_eV_per_atom_of_its_element": {"Mn 3d": 0.23, "Sc 3d": 0.04, "N 2p": 0.07}}, "ground_state": {"method": "r²SCAN", "program": "our DFT code", "energy_above_hull_meV_per_atom": 70, "magnetic_order": "antiferromagnetic"}, "notes_on_the_results": {"notes": ["Within 1.5 eV of the Fermi level the density of states, per eV and atom and averaged over about 0.1 eV, is highest (0.34) at +0.75 eV. Within 1.5 eV of the Fermi level it is lowest (0.023) at −0.90 eV.", "The remaining notes are on the crystal's structure and ground state.", "The ground state's bands, in r²SCAN, touch or overlap only slightly, and that functional can close a real gap."]}, "run_times": {"this_property": ["Our DFT code, r²SCAN single point with density of states (16 atoms, 264 k-points, 1,848-point k-mesh for the density of states, spin-polarised): 50 s on 16 vCPUs (AMD EPYC)."]}}